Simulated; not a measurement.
{"material": "amorphous As₄₅Ge₂₅Se₃₀", "nominal_atomic_percent": {"As": 45.0, "Ge": 25.0, "Se": 30.0}, "how_its_cells_were_made": "A learned potential (a NEP) cooled 6 melts of about 99 atoms (starting temperature 1200 K) at 0.7 K/ps, under 0.3 GPa, and another, PET-MAD, annealed them. VASP, in r²SCAN+rVV10 without spin, then relaxed each glass's atoms and volume at 0 K. The melts were cooled under a load, which was chosen to bring six trial glasses near their measured densities. So fast a quench leaves more disorder than a real glass has, and the composition may really crystallise or unmix.", "cell": "Number 3 of 6. One cell's values scatter about the glass's.", "atoms_in_the_cell": {"As": 46, "Ge": 25, "Se": 30}, "structure": {"method": "A learned potential's quench, last relaxed in r²SCAN+rVV10 by our DFT code.", "cubic_cell_side_angstrom": 13.888, "positions_angstrom": {"As": [[3.35, 8.19, 0.35], [9.73, 3.3, 8.02], [12.29, 4.95, 0.08], [5.4, 12.1, 4.79], [11.24, 3.69, 10.95], [3.02, 12.02, 5.54], [11.9, 10.13, 2.84], [11.97, 10.94, 7.88], [5.92, 1.95, 10.73], [0.5, 6.46, 3.3], [6.74, 7.91, 4.17], [13.45, 4.19, 11.94], [12.7, 12.82, 9.27], [7.18, 1.21, 0.35], [0.81, 7.64, 12.8], [1.55, 8.22, 8.4], [8.44, 12.97, 0.11], [8.57, 11.73, 3.55], [10.58, 5.56, 7.7], [8.8, 0.27, 10.49], [3.38, 12.95, 10.54], [2.18, 9.47, 10.44], [9.68, 5.53, 11.72], [13.46, 13.06, 0.24], [13.7, 1.54, 13.46], [11.52, 12.31, 5.85], [1.78, 10.14, 2.75], [2.68, 9.6, 4.99], [13.6, 6.81, 9.15], [0.06, 9.67, 11.67], [10.72, 0.53, 8.94], [1.9, 11.51, 9.14], [10.31, 10.46, 4.78], [7.4, 3.37, 7.12], [3.82, 2.18, 13.46], [7.83, 4.24, 4.84], [5.09, 13.33, 8.7], [13.79, 11.23, 3.99], [3.61, 2.93, 11.08], [5.43, 0.45, 12.67], [10.2, 13.54, 12.39], [10.09, 12.83, 1.92], [0.99, 5.95, 11.02], [13.5, 4.08, 3.61], [12.65, 7.32, 0.15], [12.32, 8.64, 10.17]], "Ge": [[11.14, 7.62, 12.07], [12.31, 7.97, 3.95], [10.35, 1.23, 2.72], [5.37, 12.22, 2.31], [8.88, 6.12, 9.38], [9.38, 2.31, 4.73], [11.26, 1.94, 12.95], [1.85, 1.38, 7.98], [2.58, 6.34, 1.82], [5.26, 4.24, 13.53], [2.91, 12.23, 1.92], [0.06, 3.52, 1.25], [13.8, 13.3, 2.65], [5.17, 9.66, 5.07], [3.9, 11.38, 7.71], [9.61, 13.24, 7.06], [8.49, 11.71, 10.09], [10.76, 11.06, 11.09], [6.41, 10.44, 0.73], [0.27, 9.94, 6.86], [1.63, 3.99, 5.08], [4.92, 6.67, 12.91], [4.38, 5.26, 3.21], [6.75, 8.58, 11.07], [9.39, 6.02, 5.56]], "Se": [[8.06, 0.55, 5.68], [2.06, 0.33, 2.92], [8.06, 11.57, 7.74], [4.1, 1.11, 7.28], [5.95, 0.7, 2.34], [10.04, 2.8, 0.97], [1.84, 12.37, 13.62], [6.98, 3.76, 11.92], [2.03, 1.12, 10.45], [3.62, 3.15, 4.1], [6.23, 4.62, 1.81], [5.17, 9.4, 7.51], [8.33, 9.79, 2.19], [1.27, 3.63, 7.44], [9.93, 9.58, 12.84], [11.2, 2.59, 6.24], [8.17, 7.97, 6.11], [4.86, 7.2, 10.56], [6.35, 10.96, 11.04], [12.54, 8.07, 6.26], [6.81, 5.16, 8.59], [1.67, 6.36, 5.38], [12.57, 1.17, 3.68], [7.14, 7.61, 13.24], [5.19, 6.28, 5.17], [8.45, 8.45, 9.45], [0.08, 13.84, 7.32], [4.92, 8.87, 2.04], [2.04, 4.58, 0.31], [10.61, 6.37, 3.49]]}}, "density": {"method": "The volume that VASP's r²SCAN+rVV10 gave after the learned potential's quench.", "known_error": "It was about 4% under the measured density in 32 chalcogenide glasses and films.", "g_per_cm3": 4.73}, "thermal_conductivity": {"method": "Calculated by the harmonic theory of Allen and Feldman, in r²SCAN+rVV10 without spin, by our plane-wave PAW DFT code. That relaxed the cell's atoms again at its volume, to 0.003 eV/Å, and found its force constants by perturbation theory, at 300 eV and Γ. They were interpolated to 4×4×4 wavevectors. The long-ranged forces of the Born charges are left out in this cell, where the filled and empty levels at that k-point, which may be a defect's, lie within 0.5 eV, and the levels there are smeared by 0.05 eV. A mode's diffusivity sums its couplings to the others by the heat flux, and we gave that sum's delta function a Gaussian's standard deviation of 0.47 meV, which is four spacings of the lower half of the modes. The modes have Bose–Einstein statistics, and the structure is frozen at every temperature. Anharmonicity, the long free paths of sound waves, any electrons' heat and a film's interfaces are left out.", "known_error": "It usually reads low, and it failed its check on changes. For about 35 chalcogenide glasses and films at room temperature, it gave a median of about 0.75 of the measured value, and 0.6 to 1.15 for eight in ten. Most bulk selenides read about 0.7, as did Ge₂Sb₂Te₅, the best-measured film, while one laboratory's films and two Te-rich glasses mostly read high. It followed the changes among bulk Ge–Ga–Se glasses, but among like tellurides it did worse than assuming none. Other temperatures are unchecked, and many such glasses soften or crystallise below 600 K.", "at_300_k_w_per_m_k": 0.187, "along_x_y_and_z_at_300_k_w_per_m_k": [0.172, 0.21, 0.18], "by_temperature_w_per_m_k": {"100 K": 0.167, "150 K": 0.178, "200 K": 0.183, "250 K": 0.186, "300 K": 0.187, "400 K": 0.189, "500 K": 0.19, "600 K": 0.19}}, "run_times": ["r²SCAN+rVV10 relaxation, perturbation theory and Allen–Feldman sums in our DFT code (101 atoms): 558 s on 16 vCPUs (AMD EPYC)."]}